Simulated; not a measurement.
{"formula": "Sc3Rh4Sn", "space_group": "R-3m", "property": "electric field gradients and quadrupole couplings", "method": {"name": "r²SCAN", "program": "dft", "known_error": "In our tests on 74 crystals, 83 quadrupole couplings of various elements lay typically 10% from the measured ones, and within 25% four times in five, though small ones can be far off."}, "notes": ["The gradients are for atoms at rest. Vzz is the tensor's principal value of largest size. A coupling is the size of eQVzz/h, for the isotope's tabulated quadrupole moment Q (Stone, IAEA, INDC(NDS)-0833, 2021). A site's number counts its element's sites in the structure's order.", "Spin–orbit coupling is left out, which can move the gradients at and beside Sn. In our tests it moved some heavy elements' by next to nothing, and Bi's in Bi₂Se₃ by over half."], "caution": "Some of these results are doubtful; see the notes after them.", "values": {"sites": {"Sc1": {"Vzz_1e21_V_per_m2": -0.26, "asymmetry": 0.0, "Vzz_axis": "along c (towards a neighbouring Rh)", "isotope": "45Sc", "quadrupole_coupling_size_MHz": 1.38, "highest_NQR_line_MHz": 0.296}, "Sc2": {"Vzz_1e21_V_per_m2": 0.35, "asymmetry": 0.0, "Vzz_axis": "along c (towards a neighbouring Rh)", "isotope": "45Sc", "quadrupole_coupling_size_MHz": 1.86, "highest_NQR_line_MHz": 0.398}, "Rh1": {"Vzz_1e21_V_per_m2": 3.25, "asymmetry": 0.0}, "Rh2": {"Vzz_1e21_V_per_m2": -2.4, "asymmetry": 0.0}, "Sn": {"Vzz_1e21_V_per_m2": 0.43, "asymmetry": 0.0}}}, "structure": {"cell": {"a": 4.53, "c": 22.257}, "sites": [["Sc", "3a", 0, 0, 0], ["Sc", "6c", 0, 0, 0.2482], ["Rh", "6c", 0, 0, 0.1232], ["Rh", "6c", 0, 0, 0.3744], ["Sn", "3b", 0, 0, 0.5]], "relaxed_in": "r²SCAN", "starting_structure": "a calculated one from the Alexandria database"}, "ground_state": {"method": "r²SCAN", "program": "dft", "energy_above_hull_meV_per_atom": 17, "magnetic_order": "none"}, "notes_on_the_results": {"notes": ["At Sc1, a coarser mesh of k-points changes the gradient by 6%.", "At Rh1, Rh2 and Sn, a coarser mesh of k-points may change the gradient by up to a quarter, or by 0.04 × 10²¹ V/m² where it is small."]}, "run_times": {"this_property": ["r²SCAN single point with electric field gradients (8 atoms, 2,916 k-points): 13 s on 16 vCPUs (AMD EPYC).", "r²SCAN single point with electric field gradients (8 atoms, 1,372 k-points): 21 s on 4 vCPUs (AMD EPYC).", "Together these used 4.9 vCPU-minutes."]}}